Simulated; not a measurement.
{"formula": "YMg2Al2", "space_group": "I4/mmm", "property": "Bader charges", "method": {"name": "r²SCAN, with Bader's analysis of the density", "program": "our DFT code", "known_error": "In our tests on over 100 crystals, our DFT code's and VASP's mean charges of an element differed by 0.01 e in the median, and by about 0.3 e at most, in perchlorates, where our DFT code's match a calculation with all the electrons."}, "notes": ["A Bader charge is not an oxidation state: in a salt it's usually smaller, and in an alloy it also counts how the atoms share the space.", "Our own script averages the atoms' charges, and gives any maximum of the density on a bond between two like atoms of a non-metal or metalloid to those atoms.", "Electrons between the atoms, as in an electride, count as an atom's unless the density has a maximum there."], "caution": "Some of these results are doubtful; see the notes after them.", "structure": {"cell": {"a": 4.298, "c": 12.153}, "sites": [["Y", "2a", 0, 0, 0], ["Mg", "4d", 0, 0.5, 0.25], ["Al", "4e", 0, 0, 0.3983]], "relaxed_in": "r²SCAN", "starting_structure": "a calculated one from the Alexandria database"}, "values": {"mean_charges_e": {"Y": 1.57, "Mg": 1.4, "Al": null}, "mean_basin_volumes_Å3": {"Y": 19.0, "Mg": 7.8, "Al": 37.3}, "electrons_outside_the_atoms_per_formula_unit": null}, "ground_state": {"method": "r²SCAN", "program": "our DFT code", "energy_above_hull_meV_per_atom": 131, "magnetic_order": "none"}, "notes_on_the_results": {"notes": ["The density has maxima away from the nuclei, whose 0.52 electrons per formula unit belong to no atom.", "Some are so faint that a small change of the density could remove them. Al has −1.92 e with them and about −2.18 without, so its charge is not settled.", "The basins leave out 3% of the cell, where the density is under 0.001 electrons per bohr³ or belongs to no atom."]}, "run_times": {"this_property": ["Our DFT code, r²SCAN single point with Bader charges (5 atoms, 800 k-points): 12 s on 4 vCPUs (Intel Xeon)."]}}